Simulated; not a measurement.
{"formula": "Sc3ZrAl8", "space_group": "R3m", "property": "surface energy and work function", "of": {"face": "(1 0 -1 1)", "terminations": ["half a plane of Al, with Sc at 0.85 Å, 3 Al at 1.14 Å, Sc at 1.42 Å, Al at 2.27 Å and Zr at 3.12 Å beneath it as cut", "half a plane of Al, with Sc at 0.85 Å, 3 Al at 1.14 Å and Zr at 1.42 Å beneath it as cut"]}, "method": {"name": "r²SCAN on a slab", "program": "dft", "known_error": "In our r²SCAN tests, work functions were 0.2 eV too low on average and up to 0.7 (37 faces of 16 crystals), and five elements' mean surface energies within 21% of measurement; compounds' are untested."}, "notes": ["The surface stress is rough: in our test on one face of a metal, it went from 0.8 to 1.9 N/m with the mesh and the thickness.", "The cut leaves half of one plane on each side, and a face that ends in a whole plane can have very different values.", "The cut breaks 24.4 Sc–Al (3.12 to 3.14 Å), 14.9 Al–Al (2.65 to 2.67 Å), 7.4 Zr–Al (3.12 to 3.13 Å), 4.2 Sc–Sc (3.27 Å) and 2.1 Sc–Zr (3.26 Å) bonds per nm², for the two new faces together.", "The slab's two sides differ, so its energy and stress are their means, and any pair of numbers is in the order of the terminations.", "The slab is bare and stoichiometric. A learned potential (PET-OMat) chose its cut and starting positions, from which r²SCAN relaxed it, with its middle held. A reconstruction may have been missed, and no other thickness was tried."], "structure": {"cell": {"a": 5.33, "c": 26.115}, "sites": [["Sc", "3a", 0, 0, 0], ["Sc", "3a", 0, 0, 0.1249], ["Sc", "3a", 0, 0, 0.5002], ["Zr", "3a", 0, 0, 0.6251], ["Al", "3a", 0, 0, 0.3127], ["Al", "3a", 0, 0, 0.8124], ["Al", "9b", 0.1669, 0.8331, 0.3953], ["Al", "9b", 0.1665, 0.8335, 0.8965]], "relaxed_in": "r²SCAN", "starting_structure": "a calculated one from the Alexandria database", "slab": {"atoms": 72, "thickness_A": 13.6, "surface_cell": {"a": 9.23, "b": 10.66, "gamma": 73.2}}}, "values": {"mean_surface_energy_J_per_m2": 1.55, "work_function_eV": [3.93, 3.91], "mean_tensile_surface_stress_averaged_over_directions_N_per_m": 1.6, "outer_atoms_move_out_from_slab_middle_A": [{"Al": -0.14}, {"Al": -0.18}]}, "ground_state": {"method": "r²SCAN", "program": "dft", "energy_above_hull_meV_per_atom": 0, "magnetic_order": "none"}, "notes_on_the_results": {"notes": ["Another cut of this face gives 1.52 J/m², as the mean of its two sides."]}, "run_times": {"this_property": ["The learned potential PET-OMat, first guess at the structure, which DFT may not use (12 atoms): 7 s on 4 vCPUs (AMD EPYC).", "The learned potential PET-OMat, screening and relaxations of candidate slabs, 3 runs (at most 112 atoms): from 59 s (1 face) to 4.1 min (12 faces) on 16 vCPUs (AMD EPYC), summing to 7.0 min.", "r²SCAN relaxation in a fixed cell, 5 runs (cell with vacuum): from 13 s (24 atoms, 49 k-points, 4 steps) to 1.9 min (72 atoms, 16 k-points, 5 steps) on 16 vCPUs, summing to 4.2 min.", "r²SCAN single point, 9 runs: from 18 s (24 atoms, 121 k-points, cell with vacuum) to 2.5 min (72 atoms, 36 k-points, cell with vacuum) on 16 vCPUs (Intel Xeon), summing to 9.1 min.", "Together these used 5.4 vCPU-hours.", "These runs were for 5 cuts of its faces together."]}}